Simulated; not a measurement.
{"material": "amorphous SiO₂/largely crystalline HfO₂ with an oxide layer of 75% Sn and 25% Y", "family": "dipole layers between amorphous silica and largely crystalline hafnia", "design": {"dopant": "Sn", "codopant": "Y", "share": 25}, "added_cations_1e14_per_cm2": {"Sn": 5.44, "Y": 1.81}, "method": "Learned potentials made this structure. NEP89 quenched the two films, and PET-MAD relaxed them, and then, with every mass set to 25 u, melted the middle of the stack at 5000 K, held it at 3200 K for 4.5 ps, cooled it to 1400 K in 9 ps and then to 100 K, and relaxed it. r²SCAN at 500 eV (PAW, Γ point, dipole correction) then relaxed it for up to 12 steps, towards 0.12 eV/Å. Atoms tagged 0 stayed where the potentials put them, and those tagged 2 moved as one body. The undoped stacks' and crystalline oxides' values were calculated beforehand in the DFT code, with the same PAW files. A threshold shift is the vacuum step of a blank, which is the same stack with a layer of HfO₂, less this stack's.", "check_against_measurements": "This method missed its check: for six elements, differences between mean shifts were 0.32 V off, where 0.25 was allowed and predicting no change gives 0.44. That supports a large change's direction, and not its size. The other quantities are unchecked. No measured shift was compared for Sn. Measured with Y alone, in other stacks: −0.14 V for 0.1 nm of its oxide, and −0.22 V for 0.7 nm (Zheng et al., IEEE Transactions on Electron Devices, 2022).", "limits": "There is no silicon channel, gate metal or fixed charge, and the layer was put at the interface by hand. The potentials have no explicit long-range electrostatics. PET-MAD's energies favour large dipoles more than r²SCAN's do, so it probably exaggerates differences between layers. The slab's free faces can set its gap. The melt's height is fixed by an assumed volume for each oxide, which the added thickness mostly repeats.", "note": "This is one small glass. Its step scatters from glass to glass by 0.6 to 1.2 V, depending on the layer, so only the mean of many is a prediction. A state's shares are as the DFT code divides it among the atoms, and another division would give other shares.", "zero_of_the_shifts": "The blank only adds HfO₂ to HfO₂, which should shift nothing, yet its vacuum step lies 0.26 ± 0.05 V from that of the stack with no layer, for an unknown cause. So the zero of these shifts is unsure by about that much, and those from the blank were mostly more negative than the measured ones. This layer's mean shift is negative from the blank and positive from the stack with no layer, so the calculation doesn't show which way it moves a threshold.", "threshold_shift_of_all_cells_V": {"mean": -0.056, "standard_error": 0.067, "cells": 123, "mean_from_the_stack_with_no_layer": 0.187}, "r2SCAN": {"vacuum_step_hafnia_less_silica_eV": -2.236, "slab_gap_eV": 2.791, "highest_filled_state_shares": {"O": 0.58, "Si": 0.0, "Hf": 0.03, "Sn": 0.38, "Y": 0.0}, "lowest_empty_state_shares": {"O": 0.59, "Si": 0.03, "Hf": 0.03, "Sn": 0.33, "Y": 0.03}, "threshold_shift_V": 0.379, "largest_force_left_eV_per_angstrom": 1.347, "dopants": {"Sn": {"effective_coordination_number": 4.52, "oxygen_bond_angstrom": 2.054, "share_of_its_oxygens_on_Si": 0.3, "share_of_its_oxygens_on_Hf": 0.57}, "Y": {"effective_coordination_number": 4.99, "oxygen_bond_angstrom": 2.237, "share_of_its_oxygens_on_Si": 0.33, "share_of_its_oxygens_on_Hf": 0.44}}, "Si_O_Si_bridges": 43, "oxygens_on_one_Si": 10, "O_O_bonds": 1}, "structure_from_the_learned_potentials": {"cell_angstrom": [10.5, 10.5, 30.0], "elements": "O O Si O Si O O O O O Si Si O O O O O O O Si O O Si O O O O O Si O O O O Si O Si O Si O O Si O O O Si O O O Si O Si Si Si Si Si O O O O O O O O O Si Si Si Si O Si O Si Hf O O O Hf Hf O O O O O O Hf Hf O O O O O O O O O O O O O O O Hf Hf O O Hf Hf O O Hf Hf O O O Hf O O Hf Hf Hf O Hf O O O O O Hf O O Hf Hf O Hf O O O O Hf Hf O O Hf Hf O Sn O O O O O O O O O Y O Sn Sn O Sn O Sn Sn O O Y", "tags": "00010011011110000011101100110101000001010110010010111111110011111000000011221221212122212111122122222211211112222122112211212112221121111212111211111111111111111111111", "positions_angstrom": [[3.497, 2.172, 6.594], [4.709, 10.22, 8.921], [0.591, 2.062, 8.956], [7.383, 2.526, 9.638], [2.102, 1.363, 6.604], [1.678, 7.81, 5.496], [0.794, 2.102, 10.53], [0.956, 6.444, 14.109], [9.574, 1.588, 8.612], [8.495, 0.355, 10.79], [6.853, 3.977, 10.067], [9.236, 5.257, 11.757], [5.595, 3.988, 11.09], [1.025, 2.388, 5.938], [9.637, 4.157, 6.687], [4.038, 8.484, 6.148], [7.383, 0.137, 8.563], [5.687, 0.768, 6.754], [4.857, 8.046, 11.114], [4.124, 4.525, 11.563], [9.947, 6.318, 10.785], [10.448, 8.305, 9.229], [4.55, 1.014, 9.92], [8.114, 4.595, 10.833], [1.365, 6.654, 7.876], [8.922, 6.267, 8.307], [8.419, 5.919, 13.041], [2.361, 7.88, 10.138], [2.509, 8.99, 6.254], [9.346, 1.32, 14.42], [2.26, 10.498, 5.729], [3.077, 0.974, 10.546], [4.19, 7.248, 8.524], [8.236, 1.189, 9.431], [9.948, 6.637, 5.961], [6.011, 10.142, 7.895], [7.526, 5.428, 6.267], [3.864, 7.256, 10.121], [5.747, 3.474, 6.668], [4.797, 9.877, 13.064], [4.978, 2.168, 7.208], [9.72, 9.264, 12.37], [9.484, 5.01, 15.198], [4.911, 2.234, 8.851], [9.001, 5.64, 6.815], [7.057, 9.042, 12.266], [5.216, 6.1, 6.628], [1.629, 1.094, 8.152], [8.099, 4.897, 14.281], [0.963, 3.523, 8.315], [5.553, 8.526, 12.527], [9.312, 7.224, 9.592], [5.404, 0.877, 12.842], [2.164, 2.016, 11.416], [8.432, 9.332, 11.439], [3.772, 5.718, 10.542], [5.494, 7.394, 13.652], [4.443, 1.968, 13.53], [6.573, 4.87, 8.721], [2.074, 9.091, 7.806], [7.954, 3.426, 13.653], [5.538, 1.074, 11.207], [7.326, 2.262, 15.88], [6.869, 1.047, 13.509], [7.902, 1.948, 14.377], [6.244, 4.941, 7.114], [4.938, 7.596, 7.156], [1.471, 7.997, 8.802], [6.199, 8.6, 7.428], [1.042, 6.544, 6.277], [1.518, 5.007, 5.994], [0.704, 3.779, 6.713], [1.276, 6.404, 18.733], [4.535, 4.598, 20.944], [6.319, 6.443, 22.689], [9.819, 3.92, 22.499], [6.443, 4.261, 20.251], [8.069, 5.328, 22.981], [8.065, 9.207, 24.435], [7.974, 10.464, 20.83], [6.319, 3.919, 22.497], [8.304, 5.345, 20.873], [2.818, 6.442, 22.691], [5.68, 3.084, 18.736], [4.568, 5.329, 22.981], [1.067, 0.08, 22.967], [8.072, 6.768, 24.501], [4.528, 10.465, 20.858], [9.818, 1.2, 22.681], [1.021, 2.759, 20.853], [7.898, 7.942, 20.153], [9.68, 6.492, 18.966], [3.14, 5.554, 18.955], [4.566, 9.208, 24.439], [4.568, 6.767, 24.504], [6.788, 5.203, 15.169], [6.316, 9.171, 22.485], [4.567, 3.954, 24.45], [9.819, 6.446, 22.679], [4.566, 1.512, 24.496], [9.819, 9.174, 22.483], [6.319, 7.918, 24.072], [4.502, 6.986, 18.357], [4.584, 8.022, 20.243], [2.818, 9.169, 22.485], [7.761, 6.641, 18.297], [9.934, 3.793, 20.204], [1.36, 0.019, 20.876], [7.545, 4.722, 17.756], [1.067, 5.328, 22.98], [9.819, 7.916, 24.066], [1.069, 3.954, 24.452], [1.068, 1.512, 24.498], [8.429, 10.23, 17.741], [2.818, 7.917, 24.072], [2.817, 1.195, 22.68], [8.411, 7.425, 16.492], [1.265, 1.245, 19.343], [9.818, 2.662, 24.079], [6.318, 2.661, 24.077], [2.983, 2.493, 19.228], [8.249, 1.007, 19.186], [8.067, 3.954, 24.453], [0.91, 5.422, 20.94], [2.816, 3.918, 22.496], [4.51, 6.734, 16.395], [1.015, 7.915, 20.261], [4.566, 0.079, 22.965], [1.063, 6.767, 24.501], [6.318, 1.195, 22.683], [9.668, 7.357, 20.777], [2.593, 4.107, 20.332], [8.068, 1.512, 24.5], [2.837, 9.153, 20.251], [0.534, 10.296, 18.255], [2.76, 8.047, 18.432], [9.948, 2.095, 18.973], [1.067, 9.207, 24.438], [6.169, 3.556, 16.75], [8.068, 0.082, 22.966], [0.972, 7.05, 16.92], [6.022, 5.951, 19.24], [6.24, 9.238, 20.225], [2.818, 2.661, 24.075], [0.832, 4.396, 18.785], [0.726, 4.507, 14.073], [8.193, 8.184, 10.238], [7.954, 2.871, 20.197], [0.158, 9.022, 15.254], [6.278, 8.235, 18.143], [4.539, 4.022, 15.63], [10.363, 4.237, 12.341], [1.746, 1.529, 12.857], [2.246, 0.499, 15.445], [3.047, 0.021, 18.651], [0.364, 0.063, 13.725], [2.96, 3.427, 11.365], [10.152, 7.139, 15.464], [3.339, 2.136, 15.156], [6.217, 0.369, 18.921], [7.216, 9.354, 16.407], [4.032, 5.02, 13.088], [4.875, 5.819, 14.686], [4.536, 1.37, 18.658], [4.663, 1.776, 16.694], [1.812, 3.423, 15.183], [1.714, 9.398, 16.848]]}, "structure_after_r2SCAN": {"cell_angstrom": [10.5, 10.5, 30.0], "elements": "O O Si O Si O O O O O Si Si O O O O O O O Si O O Si O O O O O Si O O O O Si O Si O Si O O Si O O O Si O O O Si O Si Si Si Si Si O O O O O O O O O Si Si Si Si O Si O Si Hf O O O Hf Hf O O O O O O Hf Hf O O O O O O O O O O O O O O O Hf Hf O O Hf Hf O O Hf Hf O O O Hf O O Hf Hf Hf O Hf O O O O O Hf O O Hf Hf O Hf O O O O Hf Hf O O Hf Hf O Sn O O O O O O O O O Y O Sn Sn O Sn O Sn Sn O O Y", "tags": "00010011011110000011101100110101000001010110010010111111110011111000000011221221212122212111122122222211211112222122112211212112221121111212111211111111111111111111111", "positions_angstrom": [[3.497, 2.172, 6.594], [4.709, 10.22, 8.921], [0.591, 2.062, 8.956], [7.443, 2.554, 9.709], [2.102, 1.363, 6.604], [1.678, 7.81, 5.496], [0.813, 2.011, 10.529], [1.16, 5.839, 13.684], [9.574, 1.588, 8.612], [8.496, 0.346, 10.79], [6.838, 3.994, 10.061], [9.233, 5.229, 11.731], [5.547, 3.924, 11.036], [1.025, 2.388, 5.938], [9.637, 4.157, 6.687], [4.038, 8.484, 6.148], [7.383, 0.137, 8.563], [5.687, 0.768, 6.754], [4.968, 8.134, 10.998], [4.125, 4.548, 11.476], [9.932, 6.322, 10.794], [10.448, 8.305, 9.229], [4.576, 1.005, 9.921], [7.955, 4.756, 10.914], [1.365, 6.654, 7.876], [8.922, 6.267, 8.307], [8.581, 5.866, 13.169], [2.382, 7.943, 10.144], [2.509, 8.99, 6.254], [9.52, 1.32, 14.102], [2.26, 10.498, 5.729], [3.148, 1.01, 10.703], [4.19, 7.248, 8.524], [8.236, 1.189, 9.431], [9.948, 6.637, 5.961], [6.011, 10.142, 7.895], [7.526, 5.428, 6.267], [3.89, 7.337, 10.101], [5.747, 3.474, 6.668], [4.936, 9.704, 13.088], [4.978, 2.168, 7.208], [9.859, 9.14, 12.126], [9.651, 4.642, 15.094], [4.911, 2.234, 8.851], [9.001, 5.64, 6.815], [7.208, 8.938, 12.301], [5.216, 6.1, 6.628], [1.629, 1.094, 8.152], [8.219, 4.718, 14.308], [0.963, 3.523, 8.315], [5.693, 8.399, 12.433], [9.316, 7.214, 9.566], [5.488, 0.712, 12.773], [2.192, 2.164, 11.351], [8.478, 9.289, 11.33], [3.839, 5.839, 10.618], [5.656, 7.106, 13.38], [4.485, 1.808, 13.388], [6.573, 4.87, 8.721], [2.074, 9.091, 7.806], [7.833, 3.333, 13.582], [5.632, 0.924, 11.156], [7.54, 1.973, 15.788], [6.947, 0.881, 13.458], [8.017, 1.82, 14.204], [6.244, 4.941, 7.114], [4.938, 7.596, 7.156], [1.471, 7.997, 8.802], [6.199, 8.6, 7.428], [1.042, 6.544, 6.277], [1.518, 5.007, 5.994], [0.704, 3.779, 6.713], [1.351, 6.123, 18.158], [4.614, 4.372, 20.368], [6.359, 6.254, 22.136], [9.859, 3.731, 21.946], [6.544, 4.023, 19.81], [8.109, 5.138, 22.428], [8.105, 9.018, 23.882], [7.917, 10.356, 20.236], [6.359, 3.729, 21.944], [8.291, 5.198, 20.325], [2.858, 6.253, 22.138], [6.078, 2.378, 18.551], [4.608, 5.139, 22.428], [1.107, -0.109, 22.414], [8.112, 6.579, 23.948], [4.585, 10.381, 20.138], [9.858, 1.01, 22.128], [1.03, 2.55, 20.284], [8.022, 7.705, 19.546], [9.791, 6.139, 18.499], [3.229, 5.349, 18.441], [4.606, 9.019, 23.886], [4.609, 6.578, 23.951], [6.951, 5.082, 15.29], [6.356, 8.982, 21.932], [4.607, 3.765, 23.897], [9.859, 6.256, 22.126], [4.606, 1.323, 23.943], [9.859, 8.985, 21.93], [6.359, 7.728, 23.519], [4.546, 6.784, 17.821], [4.674, 7.884, 19.64], [2.858, 8.979, 21.932], [7.89, 6.205, 17.81], [9.968, 3.672, 19.664], [1.341, -0.181, 20.281], [7.867, 4.129, 17.767], [1.107, 5.139, 22.427], [9.859, 7.726, 23.513], [1.109, 3.765, 23.899], [1.108, 1.322, 23.945], [9.137, 10.139, 17.421], [2.858, 7.728, 23.519], [2.858, 1.006, 22.127], [8.668, 7.144, 16.079], [1.185, 1.117, 18.822], [9.858, 2.472, 23.526], [6.358, 2.472, 23.524], [3.085, 2.201, 18.808], [7.998, 1.167, 18.767], [8.107, 3.765, 23.9], [0.935, 5.233, 20.383], [2.857, 3.729, 21.943], [4.274, 6.869, 15.858], [1.077, 7.718, 19.705], [4.607, -0.11, 22.412], [1.104, 6.578, 23.948], [6.358, 1.006, 22.13], [9.779, 7.144, 20.253], [2.668, 3.874, 19.788], [8.108, 1.323, 23.947], [2.805, 8.924, 19.714], [0.15, 10.116, 17.626], [2.788, 7.834, 17.935], [9.837, 1.947, 18.467], [1.107, 9.018, 23.885], [6.301, 3.219, 16.586], [8.108, -0.108, 22.413], [1.039, 6.855, 16.39], [6.003, 5.56, 18.503], [6.411, 8.933, 19.654], [2.858, 2.472, 23.522], [0.995, 4.11, 18.243], [0.796, 3.87, 13.818], [8.154, 8.179, 10.135], [8.112, 2.643, 20.147], [0.173, 8.764, 14.768], [6.505, 7.852, 17.542], [4.719, 3.884, 15.55], [10.2, 4.005, 12.163], [1.692, 2.066, 12.912], [2.289, 0.234, 15.006], [2.789, -0.2, 18.07], [0.459, -0.035, 13.374], [2.924, 3.55, 11.109], [10.349, 6.787, 14.801], [3.36, 1.956, 14.987], [6.346, -0.153, 18.129], [7.784, 9.021, 16.123], [3.989, 4.797, 13.063], [5.018, 5.607, 14.508], [4.55, 0.897, 18.365], [4.74, 1.56, 16.458], [1.937, 3.273, 15.314], [1.728, 9.104, 16.327]]}, "run_times": ["melt and quench of 2 cells with the learned potential PET-MAD, 64 runs (167 atoms): 2,192 to 5,399 s each on 4 vCPUs (AMD EPYC, Intel Xeon).", "r²SCAN relaxation, 127 runs (167 atoms): 117 to 1,279 s each on 16 vCPUs (AMD EPYC, Intel Xeon).", "HSE06 single point, 4 runs (167 atoms): 496 to 995 s each on 16 vCPUs (AMD EPYC, Intel Xeon)."]}